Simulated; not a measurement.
{"material": "amorphous Al₂Si₂O₇ on monolayer WS₂", "family": "amorphous insulators on monolayer channels", "design": {"channel": "WS2", "host": "Al", "guest": "Si", "share": 0.5, "nitrogen": 0}, "what": "one periodic stack of amorphous Al₂Si₂O₇ and monolayer WS₂, with two interfaces", "formula": "Al24W12H8O88S24Si24", "method": "A stack is periodic, with one perfect trigonal prismatic sheet of 12 formula units between the two faces of a film of the insulator. The film was melted and quenched alone by the learned potential PET-MAD, with every mass set to 25 u, and four hydrogens on each face, which extra anions balance (two H₂O in an oxide). Restraints kept it within 21 Å, the anions apart, and each hydrogen on an anion near its face. That potential, with D3's dispersion, laid the sheet on the film and set the stack's height. Then r²SCAN+rVV10 relaxed its atoms for up to about eight steps at Γ, and r²SCAN at one other k-point lined up the sheet and the film's middle by the potentials at their atoms. The insulator's edges are medians over 6 cells of the glass alone, which PET-MAD quenched and r²SCAN relaxed. They are from PBE0 with 1/ε∞ of exact exchange, in one snapshot of PET-MAD's zero-point and 300 K vibrations. The sheet is cut from the 2H crystal, as r²SCAN+rVV10 relaxes that. Its edges are the free sheet's in HSE06, each moved as spin–orbit coupling moves r²SCAN's. The code is our DFT code, but for the crystal, the spin–orbit shifts and the glass's ε∞, which are VASP's.", "check_against_measurements": {"summary": "This method failed its check, against 20 barriers for holes by photoemission on MoS₂ and WS₂ of one or more layers. A change of insulator was 1.31 eV off (root mean square), where 0.5 was allowed and predicting no change gives 1.28. The values were 1.0 eV off, and the worst, one each of TiO₂ and ZnO, 2.5 eV. Three changes of channel on silica were 0.95 eV off, against 0.57. Six conduction edges by internal photoemission were from 0.4 eV too low to 1.4 eV too high. These figures are from before hydrogen was tethered to the anions in the melt. The channel's gap, which the barrier for electrons subtracts, is unchecked, as are the density, the permittivity and the bonds.", "properties": {}}, "caveats": ["The barriers rest on the dipoles of the film's faces, which the potential and the assumed amount of hydrogen set, and the standard errors leave that out. The potential feels no long-range field, and nothing keeps a film unpolarised. So a stack's barriers are for the film's middle, between faces whose own can differ by 2 eV. An insulator that is grown on a sheet may meet it quite differently, and its screening of the sheet's gap isn't included.", "A stack has a gap if r²SCAN gives it over 0.3 eV at its one k-point. The others are averaged in, and the mean is unsound if they are the majority.", "By our own rule, a cell is partly crystallised if its cations' strongest Bragg peak is over half a perfect crystal's. Glassy ones have 0.15 to 0.4 of it, and some lie between.", "The hybrid's gaps of these glasses can miss those of real films by about 2 eV either way. Silica's is 9.9 eV against a measured 8.9 (Afanas'ev and Stesmans, 2000).", "The quick quench leaves defects in some films, such as molecules of water, or silicon with under four anions."], "against_photoemission": "This very pair wasn't compared. In the check's Al₂O₃ on monolayer WS₂, the barrier for holes is 0.32 eV above one group's measured value. In the check's SiO₂ on monolayer WS₂, the barrier for holes is 0.97 eV above one group's measured value. In the check's SiO₂ on multilayer WS₂, the insulator's conduction edge over the channel's valence edge is 0.59 eV above one group's measured value, and the barrier for holes is 0.85 eV above one group's measured value. This design may miss by another amount.", "this_stack": {"electron_barrier_ev": 2.107, "hole_barrier_ev": 4.357, "r2scan_gap_at_one_k_point_ev": 2.351}, "mean_of_all_stacks": {"electron_barrier_ev": 2.26, "hole_barrier_ev": 4.204, "percent_with_a_gap": 100.0}, "partly_crystallised": false, "strongest_bragg_peak_of_the_cations": 0.191, "closest_pair_across_without_hydrogen": {"atoms": "S–Al", "angstrom": 2.57}, "hydrogens_on_no_anion": 0, "oxygens_with_two_or_more_hydrogens": 1, "silicons_with_under_four_anions": 0, "quench_ps": 13.8, "structure_from_learned_potential": {"lattice_angstrom": [[10.97, 0.0, 0.0], [-5.485, 9.5, 0.0], [0.0, 0.0, 27.628]], "sites_fractional": [["W", 0.1778, 0.6507, 0.0563], ["S", 0.8455, 0.3169, 0.0006], ["S", 0.8434, 0.3186, 0.114], ["W", 0.345, 0.9841, 0.0564], ["S", 0.0106, 0.6506, 0.9999], ["S", 0.011, 0.651, 0.1128], ["W", 0.1782, 0.151, 0.0575], ["S", 0.8444, 0.8183, 0.0006], ["S", 0.8447, 0.8154, 0.1138], ["W", 0.3427, 0.4832, 0.0573], ["S", 0.0104, 0.151, 0.0016], ["S", 0.0124, 0.1508, 0.1149], ["W", 0.512, 0.8178, 0.0569], ["S", 0.1761, 0.4823, 0.0007], ["S", 0.1782, 0.4874, 0.1136], ["W", 0.5097, 0.3157, 0.0554], ["S", 0.1779, 0.9849, 0.0003], ["S", 0.1781, 0.9834, 0.113], ["W", 0.679, 0.6499, 0.057], ["S", 0.3421, 0.3174, 0.0003], ["S", 0.3461, 0.3182, 0.1133], ["W", 0.8444, 0.9833, 0.0581], ["S", 0.5127, 0.65, 0.0019], ["S", 0.5115, 0.6505, 0.1135], ["W", 0.6781, 0.1504, 0.057], ["S", 0.3454, 0.8174, 0.9999], ["S", 0.3448, 0.8166, 0.1123], ["W", 0.8435, 0.4832, 0.0565], ["S", 0.5118, 0.1496, 0.9995], ["S", 0.5106, 0.151, 0.1129], ["W", 0.011, 0.8178, 0.0566], ["S", 0.6776, 0.4838, 0.9993], ["S", 0.6741, 0.48, 0.1114], ["W", 0.0109, 0.3181, 0.0582], ["S", 0.6795, 0.9841, 0.0008], ["S", 0.6768, 0.9832, 0.1138], ["O", 0.1747, 0.4156, 0.4013], ["O", 0.5706, 0.4782, 0.5356], ["Si", 0.6031, 0.24, 0.3563], ["O", 0.0291, 0.7559, 0.7118], ["Si", 0.4034, 0.9815, 0.41], ["O", 0.119, 0.3318, 0.6741], ["O", 0.3823, 0.1238, 0.8186], ["O", 0.558, 0.455, 0.4399], ["O", 0.3035, 0.746, 0.5488], ["Al", 0.7813, 0.4521, 0.7767], ["O", 0.2926, 0.9165, 0.2031], ["O", 0.3923, 0.3197, 0.7019], ["O", 0.0187, 0.54, 0.4244], ["Al", 0.1135, 0.506, 0.2415], ["Si", 0.6025, 0.8994, 0.4362], ["O", 0.3602, 0.665, 0.3474], ["Al", 0.6369, 0.6667, 0.5324], ["O", 0.4735, 0.3204, 0.9003], ["O", 0.336, 0.3911, 0.316], ["Al", 0.0137, 0.1642, 0.2082], ["Al", 0.2459, 0.4795, 0.3461], ["Si", 0.9921, 0.137, 0.571], ["O", 0.0986, 0.348, 0.7653], ["O", 0.9751, 0.5368, 0.2321], ["O", 0.2728, 0.3292, 0.5016], ["O", 0.9318, 0.0408, 0.6171], ["O", 0.738, 0.0425, 0.4525], ["Si", 0.2715, 0.1556, 0.6977], ["Si", 0.3037, 0.7308, 0.6076], ["Si", 0.3888, 0.6261, 0.8523], ["Al", 0.4703, 0.4347, 0.6554], ["O", 0.2288, 0.5633, 0.4795], ["O", 0.4533, 0.9568, 0.7733], ["O", 0.9102, 0.6422, 0.7877], ["Si", 0.3341, 0.0036, 0.7789], ["O", 0.562, 0.3508, 0.3325], ["Si", 0.7685, 0.2097, 0.8354], ["Si", 0.1867, 0.4014, 0.6229], ["O", 0.6301, 0.1562, 0.3135], ["O", 0.567, 0.5903, 0.3561], ["O", 0.2386, 0.1105, 0.6421], ["O", 0.7646, 0.4994, 0.7173], ["O", 0.1118, 0.3515, 0.2131], ["Si", 0.1969, 0.5166, 0.7733], ["O", 0.9053, 0.2471, 0.8683], ["O", 0.8263, 0.6542, 0.2879], ["Si", 0.105, 0.4657, 0.4414], ["O", 0.6415, 0.8807, 0.3043], ["Al", 0.8607, 0.8582, 0.6257], ["O", 0.463, 0.534, 0.8369], ["O", 0.3067, 0.0185, 0.5533], ["O", 0.3148, 0.0538, 0.7263], ["O", 0.7126, 0.7172, 0.4776], ["O", 0.5243, 0.9374, 0.3938], ["O", 0.3475, 0.5891, 0.7474], ["Al", 0.1624, 0.1574, 0.485], ["O", 0.1876, 0.855, 0.7923], ["O", 0.0795, 0.3054, 0.5818], ["Si", 0.7706, 0.5322, 0.6583], ["O", 0.7373, 0.3187, 0.3907], ["O", 0.4891, 0.7834, 0.83], ["Al", 0.8465, 0.4081, 0.4377], ["O", 0.1031, 0.6581, 0.3141], ["Al", 0.8385, 0.7058, 0.733], ["Si", 0.7183, 0.6244, 0.2437], ["O", 0.8117, 0.3194, 0.7903], ["O", 0.6211, 0.4408, 0.6338], ["O", 0.2268, 0.5615, 0.6201], ["O", 0.261, 0.8576, 0.3891], ["Al", 0.5199, 0.2536, 0.8523], ["O", 0.4924, 0.7977, 0.4766], ["Si", 0.6165, 0.5647, 0.8207], ["O", 0.9133, 0.557, 0.6345], ["O", 0.0179, 0.8532, 0.6107], ["O", 0.4649, 0.8076, 0.6243], ["O", 0.7059, 0.0476, 0.8143], ["O", 0.4457, 0.6124, 0.5369], ["Al", 0.6299, 0.6306, 0.4242], ["Si", 0.5637, 0.9176, 0.7946], ["Al", 0.262, 0.765, 0.3389], ["O", 0.1331, 0.1503, 0.2473], ["Si", 0.7912, 0.9488, 0.7225], ["Si", 0.3613, 0.6832, 0.5085], ["O", 0.4608, 0.1346, 0.3864], ["O", 0.7592, 0.4345, 0.4846], ["Al", 0.1753, 0.0111, 0.5899], ["Si", 0.364, 0.0756, 0.4999], ["O", 0.7085, 0.7561, 0.2234], ["O", 0.759, 0.5519, 0.2003], ["Al", 0.387, 0.4268, 0.5441], ["O", 0.3404, 0.4037, 0.6086], ["O", 0.6214, 0.8616, 0.7471], ["O", 0.7292, 0.6763, 0.8584], ["O", 0.4973, 0.2357, 0.5028], ["Si", 0.5102, 0.4558, 0.3177], ["O", 0.1324, 0.4209, 0.297], ["O", 0.6304, 0.4221, 0.8138], ["Al", 0.5206, 0.6616, 0.7339], ["O", 0.8754, 0.1197, 0.5318], ["Al", 0.5888, 0.7635, 0.6341], ["O", 0.7354, 0.8865, 0.6684], ["Al", 0.3665, 0.8251, 0.232], ["O", 0.8035, 0.6989, 0.6673], ["Al", 0.9857, 0.6615, 0.2743], ["Al", 0.5478, 0.7458, 0.3461], ["O", 0.0131, 0.1207, 0.4528], ["Si", 0.0734, 0.7177, 0.7636], ["O", 0.5192, 0.6128, 0.6729], ["O", 0.2301, 0.5464, 0.831], ["Al", 0.1985, 0.321, 0.2671], ["Al", 0.6992, 0.9018, 0.2382], ["O", 0.1333, 0.141, 0.7263], ["O", 0.6343, 0.7923, 0.4035], ["O", 0.8432, 0.0544, 0.2198], ["Si", 0.5989, 0.3968, 0.488], ["O", 0.701, 0.76, 0.5873], ["O", 0.3687, 0.632, 0.9094], ["O", 0.6464, 0.2104, 0.8667], ["O", 0.4198, 0.9869, 0.4686], ["O", 0.5551, 0.934, 0.2287], ["O", 0.5569, 0.5159, 0.2639], ["O", 0.0991, 0.087, 0.5475], ["O", 0.8705, 0.8758, 0.7457], ["O", 0.9468, 0.3167, 0.4621], ["Si", 0.0569, 0.2326, 0.722], ["O", 0.2166, 0.7902, 0.6343], ["O", 0.2775, 0.6477, 0.2267], ["O", 0.8856, 0.1191, 0.7233], ["O", 0.1111, 0.5949, 0.7571], ["Al", 0.5623, 0.9899, 0.2926], ["O", 0.0681, 0.8395, 0.2451], ["Si", 0.8939, 0.1462, 0.4738], ["O", 0.2446, 0.0709, 0.4652], ["O", 0.3789, 0.8823, 0.295], ["O", 0.6443, 0.6281, 0.7645], ["Al", 0.0442, 0.7327, 0.6468], ["H", 0.0629, 0.9198, 0.257], ["H", 0.8314, 0.5248, 0.2076], ["H", 0.3505, 0.0168, 0.2], ["H", 0.163, 0.879, 0.2263], ["H", 0.8273, 0.7105, 0.8519], ["H", 0.995, 0.2987, 0.8524], ["H", 0.4479, 0.6574, 0.9307], ["H", 0.3839, 0.3152, 0.9012]]}, "structure_after_r2scan": {"lattice_angstrom": [[10.97, 0.0, 0.0], [-5.485, 9.5, 0.0], [0.0, 0.0, 27.628]], "sites_fractional": [["W", 0.177, 0.6362, 0.0564], ["S", 0.8446, 0.302, 0.0005], ["S", 0.8424, 0.3032, 0.1145], ["W", 0.3436, 0.9689, 0.0567], ["S", 0.0097, 0.636, 0.9999], ["S", 0.0102, 0.6359, 0.1136], ["W", 0.1774, 0.1362, 0.0576], ["S", 0.8437, 0.8036, 0.0006], ["S", 0.8439, 0.8005, 0.1146], ["W", 0.3427, 0.4688, 0.0571], ["S", 0.0092, 0.1359, 0.0018], ["S", 0.0116, 0.1365, 0.1158], ["W", 0.5109, 0.8028, 0.0569], ["S", 0.1752, 0.4676, 0.0003], ["S", 0.1787, 0.4729, 0.1136], ["W", 0.5092, 0.3014, 0.0555], ["S", 0.1767, 0.9701, 0.0002], ["S", 0.177, 0.9689, 0.1133], ["W", 0.6785, 0.635, 0.0572], ["S", 0.3408, 0.3018, 0.0], ["S", 0.3454, 0.3034, 0.1138], ["W", 0.843, 0.968, 0.0584], ["S", 0.5127, 0.6355, 0.0015], ["S", 0.5108, 0.6353, 0.114], ["W", 0.6772, 0.1357, 0.0572], ["S", 0.3443, 0.8029, 0.9998], ["S", 0.3441, 0.802, 0.113], ["W", 0.8431, 0.4685, 0.0567], ["S", 0.5108, 0.1346, 0.9995], ["S", 0.5095, 0.1361, 0.1134], ["W", 0.0101, 0.8027, 0.0569], ["S", 0.6775, 0.469, 0.9992], ["S", 0.6736, 0.4645, 0.1119], ["W", 0.0104, 0.3039, 0.0582], ["S", 0.6787, 0.9694, 0.0006], ["S", 0.6752, 0.9683, 0.1142], ["O", 0.1733, 0.4208, 0.4014], ["O", 0.5723, 0.4847, 0.5355], ["Si", 0.6021, 0.2447, 0.3571], ["O", 0.0304, 0.7607, 0.7108], ["Si", 0.4059, 0.9865, 0.4114], ["O", 0.1216, 0.3362, 0.6741], ["O", 0.3845, 0.1248, 0.8188], ["O", 0.5617, 0.4606, 0.44], ["O", 0.3054, 0.7511, 0.5488], ["Al", 0.7839, 0.4554, 0.7749], ["O", 0.2866, 0.9168, 0.204], ["O", 0.3951, 0.3251, 0.702], ["O", 0.0179, 0.545, 0.4263], ["Al", 0.1091, 0.505, 0.241], ["Si", 0.6038, 0.9028, 0.436], ["O", 0.3589, 0.6698, 0.3479], ["Al", 0.6384, 0.6727, 0.5317], ["O", 0.4813, 0.3381, 0.8957], ["O", 0.3334, 0.3953, 0.3165], ["Al", 0.012, 0.1641, 0.2083], ["Al", 0.244, 0.4847, 0.3459], ["Si", 0.9937, 0.1425, 0.5715], ["O", 0.1016, 0.3533, 0.7652], ["O", 0.9706, 0.5361, 0.2351], ["O", 0.2738, 0.3335, 0.5018], ["O", 0.9339, 0.0462, 0.6177], ["O", 0.7393, 0.0446, 0.4534], ["Si", 0.2742, 0.1608, 0.6979], ["Si", 0.3058, 0.7357, 0.6076], ["Si", 0.3918, 0.6294, 0.8509], ["Al", 0.4722, 0.4389, 0.6551], ["O", 0.2278, 0.5653, 0.4806], ["O", 0.4539, 0.9578, 0.772], ["O", 0.9107, 0.6456, 0.7863], ["Si", 0.3359, 0.0061, 0.7785], ["O", 0.5585, 0.3541, 0.334], ["Si", 0.7723, 0.215, 0.8337], ["Si", 0.1887, 0.4062, 0.6229], ["O", 0.6276, 0.1607, 0.3141], ["O", 0.5655, 0.5941, 0.3562], ["O", 0.2401, 0.1168, 0.6423], ["O", 0.7671, 0.5032, 0.7157], ["O", 0.1062, 0.3509, 0.2134], ["Si", 0.199, 0.5226, 0.7723], ["O", 0.9088, 0.2508, 0.8663], ["O", 0.82, 0.6526, 0.29], ["Si", 0.1042, 0.4698, 0.442], ["O", 0.6399, 0.8869, 0.3051], ["Al", 0.8623, 0.8631, 0.6253], ["O", 0.4603, 0.5358, 0.8314], ["O", 0.3083, 0.0233, 0.5542], ["O", 0.318, 0.0588, 0.726], ["O", 0.7137, 0.7222, 0.4768], ["O", 0.5271, 0.9444, 0.3944], ["O", 0.3478, 0.5952, 0.745], ["Al", 0.1644, 0.1617, 0.4853], ["O", 0.1886, 0.8581, 0.7913], ["O", 0.0799, 0.3111, 0.5819], ["Si", 0.7724, 0.5366, 0.6569], ["O", 0.7367, 0.3232, 0.3915], ["O", 0.4931, 0.7882, 0.8298], ["Al", 0.8462, 0.4119, 0.4385], ["O", 0.0968, 0.6658, 0.3185], ["Al", 0.8387, 0.7091, 0.7322], ["Si", 0.7155, 0.6262, 0.2448], ["O", 0.8151, 0.3232, 0.7881], ["O", 0.6222, 0.445, 0.6327], ["O", 0.2288, 0.5664, 0.6201], ["O", 0.2634, 0.8607, 0.3917], ["Al", 0.5232, 0.2589, 0.8509], ["O", 0.492, 0.8005, 0.4762], ["Si", 0.615, 0.5647, 0.8186], ["O", 0.9156, 0.5631, 0.6329], ["O", 0.02, 0.8594, 0.6105], ["O", 0.4666, 0.8127, 0.6247], ["O", 0.708, 0.0522, 0.813], ["O", 0.4467, 0.6172, 0.5372], ["Al", 0.6325, 0.6355, 0.4231], ["Si", 0.5658, 0.9213, 0.794], ["Al", 0.2596, 0.7703, 0.3401], ["O", 0.1322, 0.1525, 0.2476], ["Si", 0.7928, 0.9531, 0.7218], ["Si", 0.3618, 0.687, 0.5085], ["O", 0.4613, 0.1395, 0.3881], ["O", 0.7604, 0.437, 0.4862], ["Al", 0.1769, 0.0174, 0.5901], ["Si", 0.3659, 0.0806, 0.5008], ["O", 0.7029, 0.7575, 0.2259], ["O", 0.7597, 0.5591, 0.2009], ["Al", 0.3886, 0.4317, 0.544], ["O", 0.3415, 0.408, 0.6084], ["O", 0.623, 0.8651, 0.7464], ["O", 0.7224, 0.6754, 0.8575], ["O", 0.4966, 0.2419, 0.5039], ["Si", 0.5071, 0.4584, 0.3179], ["O", 0.13, 0.4241, 0.2972], ["O", 0.6319, 0.4245, 0.8111], ["Al", 0.5218, 0.6657, 0.733], ["O", 0.8769, 0.124, 0.5322], ["Al", 0.5904, 0.768, 0.6334], ["O", 0.7365, 0.8908, 0.6678], ["Al", 0.3626, 0.8279, 0.2327], ["O", 0.8047, 0.7032, 0.6663], ["Al", 0.9806, 0.6613, 0.2766], ["Al", 0.5462, 0.7501, 0.3459], ["O", 0.0143, 0.1236, 0.4536], ["Si", 0.0738, 0.7214, 0.7626], ["O", 0.5213, 0.6172, 0.672], ["O", 0.233, 0.556, 0.8296], ["Al", 0.1944, 0.3223, 0.2675], ["Al", 0.6961, 0.9053, 0.2387], ["O", 0.1362, 0.1461, 0.7268], ["O", 0.6349, 0.7965, 0.4031], ["O", 0.8414, 0.056, 0.2203], ["Si", 0.6008, 0.402, 0.4883], ["O", 0.7031, 0.7658, 0.5866], ["O", 0.3759, 0.6289, 0.9082], ["O", 0.6508, 0.2171, 0.8648], ["O", 0.4246, 0.9941, 0.4701], ["O", 0.5513, 0.9364, 0.2294], ["O", 0.5533, 0.5145, 0.2638], ["O", 0.1015, 0.0937, 0.5479], ["O", 0.8725, 0.8799, 0.7446], ["O", 0.9471, 0.3194, 0.4623], ["Si", 0.0593, 0.2373, 0.7221], ["O", 0.2184, 0.7949, 0.6342], ["O", 0.2728, 0.6501, 0.2288], ["O", 0.8881, 0.1236, 0.723], ["O", 0.1103, 0.5977, 0.7553], ["Al", 0.5594, 0.9944, 0.2928], ["O", 0.058, 0.8359, 0.2449], ["Si", 0.8951, 0.1496, 0.4741], ["O", 0.2452, 0.0734, 0.4661], ["O", 0.3759, 0.8869, 0.296], ["O", 0.6467, 0.6317, 0.7626], ["Al", 0.0459, 0.7379, 0.646], ["H", 0.052, 0.9157, 0.2571], ["H", 0.8296, 0.5295, 0.2084], ["H", 0.342, 0.0174, 0.2009], ["H", 0.1526, 0.8761, 0.2263], ["H", 0.8216, 0.709, 0.855], ["H", 0.9997, 0.3004, 0.8512], ["H", 0.4557, 0.6515, 0.929], ["H", 0.3873, 0.315, 0.9037]]}, "definitions": "The barrier for holes is the channel's valence edge less the insulator's, and that for electrons is the insulator's conduction edge less the channel's. By our own rule, the glass's valence edge passes over one filled level for every 20 anions, which in oxides usually puts it 0.2 to 0.7 eV under the highest, and with nitrogen can put it further. Its conduction edge passes over up to as many empty levels that are spread over fewer than ten atoms.", "run_times": ["r²SCAN and HSE06 on the channel in our DFT code, 2 runs (3 to 12 atoms): 22 to 28 s each on 16 vCPUs (AMD EPYC, Intel Xeon).", "melt, quench and vibrations of the glass with PET-MAD, 6 runs (121 atoms): 1,973 to 2,787 s each on 4 vCPUs (AMD EPYC).", "r²SCAN relaxation of the glass in our DFT code, 6 runs (121 atoms): 88 to 274 s each on 16 vCPUs (AMD EPYC).", "levels of the glass in our DFT code, once with HSE06 and twice with dielectric-dependent PBE0, 6 runs (121 atoms): 221 to 248 s each on 16 vCPUs (AMD EPYC).", "melt and quench of the film with PET-MAD, 16 runs (144 atoms): 880 to 1,830 s each on 4 vCPUs (AMD EPYC, Intel Xeon).", "relaxation of the sheet on the film with PET-MAD and D3, 16 runs (180 atoms): 445 to 787 s each on 4 vCPUs (AMD EPYC).", "r²SCAN+rVV10 relaxation of the stack in our DFT code, 16 runs (180 atoms): 59 to 213 s each on 16 vCPUs (AMD EPYC, Intel Xeon)."]}